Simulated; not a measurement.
{"formula": "KRuV2O8", "space_group": "C2/m", "property": "effective masses", "method": {"name": "r²SCAN without spin–orbit coupling or phonons, as the bare bands' conductivity masses, averaged over each edge's carriers at 300 K", "program": "The DFT code and BoltzTraP2 26.3.1", "known_error": "We have no test on magnets or on bands as narrow as its holes', whose masses depend strongly on the functional, and whose real carriers often hop as small polarons."}, "notes": ["A carrier's mass is the harmonic mean over directions.", "The distance to the next band is the least at one k-point, among the states within 0.1 eV of the edge.", "The masses are averaged over magnetic domains.", "The moments are held in their order, which a real crystal may have lost at 300 K. Another order, even of nearly the same energy, can halve or double a heavy mass.", "Values are capped at 50 mₑ. A heavier mass is only rough, and the interpolation's noise can make it far too light.", "The remaining notes are on the crystal's structure and ground state.", "r²SCAN can choose the wrong magnetic order, or give one to a crystal that really has none."], "caution": "Some of these results are doubtful; see the notes after them.", "structure": {"cell": {"a": 8.744, "b": 5.592, "c": 7.65, "beta": 93.65}, "sites": [["K", "2a", 0, 0, 0], ["Ru", "2c", 0, 0, 0.5], ["V", "4i", 0.3698, 0, 0.7035], ["O", "4i", 0.2177, 0, 0.5489], ["O", "4i", 0.3137, 0, 0.9001], ["O", "8j", 0.0198, 0.2401, 0.3223]], "relaxed_in": "r²SCAN", "starting_structure": "a calculated one from the Alexandria database"}, "values": {"electron_mass_mₑ": 2.1, "electron_masses_by_direction_mₑ": {"along a": 1.1, "along b": 1.9, "normal to the ab plane": "over 50"}, "electron_density_of_states_mass_mₑ": 4.5, "effective_density_of_conduction_states_at_300_K_per_cm3": 2.4e+20, "distance_to_the_next_conduction_band_of_its_spin_eV": 0.2, "hole_mass_mₑ": 5.9, "hole_masses_by_direction_mₑ": {"along b": 2.3, "at 20° from a": 18, "at 20° from the normal to the ab plane": "over 50"}, "hole_density_of_states_mass_mₑ": 8.2, "effective_density_of_valence_states_at_300_K_per_cm3": 5.9e+20, "distance_to_the_next_valence_band_of_its_spin_eV": 0.02}, "ground_state": {"method": "r²SCAN", "program": "dft", "energy_above_hull_meV_per_atom": 15, "magnetic_order": "antiferromagnetic"}, "notes_on_the_results": {"notes": ["Electrons: 1.14 mₑ along a, 1.87 along b and 370 normal to the ab plane, with a harmonic mean of 2.12. Their density-of-states mass, with all bands and valleys, is 4.46 mₑ. At the edge's own wavevector, the next band of its spin lies 0.33 eV higher. Among the states within 0.1 eV of the edge, that vertical distance falls to about 0.20 eV.", "Holes: 2.31 mₑ along b, 18.2 at 20° from a and 52 at 20° from the normal to the ab plane, with a harmonic mean of 5.92. Their density-of-states mass, with all bands and valleys, is 8.20 mₑ. At the edge's own wavevector, the next band of its spin lies 0.28 eV lower. Among the states within 0.1 eV of the edge, that vertical distance falls to about 0.02 eV.", "The gap of these bands, 1.06 eV, is well under HSE06's, 2.26, so their edges may be other states than the real ones, or have other shapes.", "The magnetic cell is twice as large as the crystal's primitive cell. That folds the bands, so the next band can be the same one, brought from another wavevector.", "The remaining notes are on the crystal's structure and ground state.", "The crystal's relaxation began in space group P-3m1 with 12 atoms in the primitive cell, and didn't keep that symmetry.", "Without a U, the gap in r²SCAN of a compound with moments on an open d shell can be several times too narrow.", "The ground state leaves out spin–orbit coupling, which is strong on Ru, and can change or remove the moments, and with them the order and any gap."]}, "run_times": {"this_property": ["r²SCAN single point with band energies, 5 runs (24 atoms, 120 k-points, spin-polarised): from 37 s (bands at 82 k-points) to 2.1 min (bands at 320 k-points) on 16 vCPUs (Intel Xeon), summing to 6.1 min.", "BoltzTraP2, band interpolation and Boltzmann transport (24 atoms, 12 bands, 608 irreducible k-points): 8 s on 4 vCPUs (Intel Xeon).", "Together these used 98 vCPU-minutes."]}}